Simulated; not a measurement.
{"formula": "C2H4AlCl4Cu", "space_group": "Pna2_1", "property": "effective masses", "method": {"name": "r²SCAN+rVV10 without spin–orbit coupling or phonons, as the bare bands' conductivity masses, averaged over each edge's carriers at 300 K", "program": "The DFT code and BoltzTraP2 26.3.1"}, "notes": ["A carrier's mass is the harmonic mean over directions.", "The distance to the next band is the least at one k-point, among the states within 0.1 eV of the edge.", "Spin–orbit coupling splits a degenerate valence top, and can make the holes' density-of-states mass lighter.", "Values are capped at 50 mₑ. A heavier mass is only rough, and the interpolation's noise can make it far too light.", "Coordinates of k are in the reciprocal axes of the conventional cell.", "The remaining notes are on the crystal's structure and ground state.", "r²SCAN binds monovalent Cu in halides too weakly against divalent Cu and the metal, by 0.3 to 0.5 eV for each Cu atom in our tests against measurement. So it makes the real CuCl, CuBr and CuI unstable, and halides with less Cu too stable.", "r²SCAN+rVV10 puts Cu's and Ag's filled d levels too high, so such a compound's gap is typically 1 to 2 eV too narrow, and can close."], "caution": "Some of these results are doubtful; see the notes after them.", "structure": {"cell": {"a": 7.172, "b": 15.785, "c": 6.921}, "sites": [["Cu", "4a", 0.0766, 0.0823, 0], ["Al", "4a", 0.187, 0.1295, 0.509], ["C", "4a", 0.0639, 0.8058, 0.5023], ["C", "4a", 0.1886, 0.8717, 0.5156], ["H", "4a", 0.0175, 0.7722, 0.6306], ["H", "4a", 0.0347, 0.7757, 0.3645], ["H", "4a", 0.2409, 0.3956, 0.8879], ["H", "4a", 0.2566, 0.3917, 0.1545], ["Cl", "4a", 0.0808, 0.9366, 0.0133], ["Cl", "4a", 0.1327, 0.2607, 0.5071], ["Cl", "4a", 0.1683, 0.5902, 0.2672], ["Cl", "4a", 0.1671, 0.5888, 0.7548]], "relaxed_in": "r²SCAN+rVV10", "starting_structure": "a measured one from the Crystallography Open Database"}, "values": {"electron_mass_mₑ": 3.0, "electron_masses_by_direction_mₑ": {"along c": 2.5, "along a": 2.6, "along b": 4.6}, "electron_density_of_states_mass_mₑ": 2.9, "effective_density_of_conduction_states_at_300_K_per_cm3": 1.2e+20, "conduction_bottom_at": "Γ", "distance_to_the_next_conduction_band_eV": 0.0, "hole_mass_mₑ": 12, "hole_masses_by_direction_mₑ": {"along c": 5.2, "along a": 20, "along b": "over 50"}, "hole_density_of_states_mass_mₑ": 13, "effective_density_of_valence_states_at_300_K_per_cm3": 1.2e+21, "valence_top_at": "zone-boundary point k = (0.5, 0, 0)", "distance_to_the_next_valence_band_eV": 0.0}, "ground_state": {"method": "r²SCAN+rVV10", "program": "dft", "energy_above_hull_meV_per_atom": 63, "magnetic_order": "none"}, "notes_on_the_results": {"notes": ["Holes, whose edge lies at the zone-boundary point k = (0.5, 0, 0): 5.25 mₑ along c, 20.4 along a and 790 along b, with a harmonic mean of 12.5. Their density-of-states mass, with all bands and valleys, is 13.1 mₑ. Two bands meet at the edge, to within 5 meV.", "HSE06 puts the valence top near k = (0, 0, 0.3), so the holes' masses may differ from these.", "The remaining notes are on the crystal's structure and ground state.", "Its volume ends 6% smaller than in the measured structure from which it began. The calculation leaves out thermal and zero-point expansion."], "on_the_method": {"known_error": "We have no test on bands as narrow as its electrons' and holes', whose masses depend strongly on the functional, and whose real carriers often hop as small polarons."}}, "run_times": {"this_property": ["r²SCAN+rVV10 single point with band energies, 6 runs (48 atoms, 18 k-points): from 13 s (bands at 1 k-point) to 5.6 min (bands at 320 k-points) on 16 vCPUs (AMD EPYC), summing to 12 min.", "BoltzTraP2, band interpolation and Boltzmann transport (48 atoms, 18 bands, 202 irreducible k-points): 5 s on 4 vCPUs (AMD EPYC).", "Together these used 3.2 vCPU-hours."]}}